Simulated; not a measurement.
{"material": "amorphous SiO₂/largely crystalline HfO₂ with an oxide layer of 75% Pb and 25% Ta", "family": "dipole layers between amorphous silica and largely crystalline hafnia", "design": {"dopant": "Pb", "codopant": "Ta", "share": 25}, "added_cations_1e14_per_cm2": {"Pb": 5.44, "Ta": 1.81}, "method": "Learned potentials made this structure. NEP89 quenched the two films, and PET-MAD relaxed them, and then, with every mass set to 25 u, melted the middle of the stack at 5000 K, held it at 3200 K for 4.5 ps, cooled it to 1400 K in 9 ps and then to 100 K, and relaxed it. r²SCAN at 500 eV (PAW, Γ point, dipole correction) then relaxed it for up to 12 steps, towards 0.12 eV/Å. Atoms tagged 0 stayed where the potentials put them, and those tagged 2 moved as one body. The undoped stacks' and crystalline oxides' values were calculated beforehand in the DFT code, with the same PAW files. A threshold shift is the vacuum step of a blank, which is the same stack with a layer of HfO₂, less this stack's.", "check_against_measurements": "This method missed its check: for six elements, differences between mean shifts were 0.32 V off, where 0.25 was allowed and predicting no change gives 0.44. That supports a large change's direction, and not its size. The other quantities are unchecked. No measured shift was compared for Pb.", "limits": "There is no silicon channel, gate metal or fixed charge, and the layer was put at the interface by hand. The potentials have no explicit long-range electrostatics. PET-MAD's energies favour large dipoles more than r²SCAN's do, so it probably exaggerates differences between layers. The slab's free faces can set its gap. The melt's height is fixed by an assumed volume for each oxide, which the added thickness mostly repeats.", "note": "This is one small glass. Its step scatters from glass to glass by 0.6 to 1.2 V, depending on the layer, so only the mean of many is a prediction. A state's shares are as the DFT code divides it among the atoms, and another division would give other shares.", "zero_of_the_shifts": "The blank only adds HfO₂ to HfO₂, which should shift nothing, yet its vacuum step lies 0.26 ± 0.05 V from that of the stack with no layer, for an unknown cause. So the zero of these shifts is unsure by about that much, and those from the blank were mostly more negative than the measured ones.", "threshold_shift_of_all_cells_V": {"mean": -0.718, "standard_error": 0.073, "cells": 128, "mean_from_the_stack_with_no_layer": -0.453}, "r2SCAN": {"vacuum_step_hafnia_less_silica_eV": -1.086, "slab_gap_eV": 3.489, "highest_filled_state_shares": {"Si": 0.0, "O": 0.68, "Hf": 0.03, "Ta": 0.0, "Pb": 0.28}, "lowest_empty_state_shares": {"Si": 0.02, "O": 0.38, "Hf": 0.03, "Ta": 0.04, "Pb": 0.53}, "threshold_shift_V": -0.387, "largest_force_left_eV_per_angstrom": 0.968, "dopants": {"Pb": {"effective_coordination_number": 3.12, "oxygen_bond_angstrom": 2.28, "share_of_its_oxygens_on_Si": 0.24, "share_of_its_oxygens_on_Hf": 0.76}, "Ta": {"effective_coordination_number": 4.88, "oxygen_bond_angstrom": 1.928, "share_of_its_oxygens_on_Si": 0.0, "share_of_its_oxygens_on_Hf": 0.91}}, "Si_O_Si_bridges": 46, "oxygens_on_one_Si": 4, "O_O_bonds": 0}, "structure_from_the_learned_potentials": {"cell_angstrom": [10.5, 10.5, 30.0], "elements": "Si Si O O O O O Si O O Si O O O Si O O O Si O O Si Si O O O O Si O O O O Si O Si O Si O Si O O O O O Si O Si Si Si O O Si Si O O O O O O Si O O O O O Si O Si Si O Si O O O O Hf O Hf Hf Hf O O O O O O Hf Hf Hf O O O Hf Hf Hf O O O O O Hf O O O O Hf Hf O O Hf O Hf O O O Hf Hf O O O Hf Hf O O Hf O Hf Hf O Hf O Hf O O O O O O O O O O O O O O Ta O Pb O O O Pb Pb Pb O O O Ta O Pb Pb O", "tags": "0001110101000000110010010001101100011110110111111000000001011011000101102221221221121121121221121121222211112222121212121211112221221111111122221111111111111111111", "positions_angstrom": [[7.484, 8.54, 6.46], [7.099, 0.85, 6.449], [1.597, 6.34, 6.118], [6.222, 1.342, 12.117], [5.013, 5.798, 12.259], [8.552, 0.135, 11.647], [4.735, 9.194, 9.127], [1.36, 7.774, 11.32], [6.748, 2.186, 5.582], [0.559, 0.622, 11.066], [2.865, 2.581, 6.585], [6.34, 3.605, 7.693], [8.898, 7.745, 6.507], [1.711, 3.65, 6.149], [1.023, 4.974, 6.76], [5.766, 0.5, 7.349], [2.632, 4.902, 12.855], [8.218, 4.582, 12.163], [5.43, 6.338, 6.224], [4.28, 2.982, 5.945], [7.896, 2.508, 10.47], [6.027, 9.98, 8.599], [9.657, 0.68, 8.279], [10.104, 2.88, 11.867], [5.428, 6.012, 7.839], [2.886, 7.628, 8.075], [1.308, 4.886, 8.362], [4.01, 4.585, 12.047], [1.132, 6.319, 10.628], [9.919, 5.189, 6.568], [6.695, 0.246, 9.823], [9.098, 3.416, 14.367], [6.574, 5.019, 8.476], [10.076, 2.051, 9.073], [5.82, 3.424, 6.152], [1.685, 2.91, 10.372], [7.355, 1.072, 11.025], [4.484, 3.154, 12.721], [1.526, 5.874, 13.539], [6.456, 7.503, 5.794], [3.966, 1.613, 10.641], [9.56, 4.714, 9.905], [7.07, 8.876, 8.008], [1.449, 5.972, 15.136], [8.187, 4.103, 10.616], [6.802, 4.772, 10.041], [9.559, 4.003, 12.951], [4.605, 1.627, 12.177], [9.876, 10.028, 10.896], [3.097, 2.569, 8.185], [2.08, 8.963, 5.989], [1.762, 10.338, 6.819], [2.645, 7.499, 6.47], [8.332, 1.097, 7.469], [2.472, 10.2, 8.263], [7.482, 9.965, 5.649], [10.321, 6.966, 8.519], [2.482, 8.608, 10.464], [4.007, 6.961, 5.781], [0.33, 5.669, 9.414], [4.082, 0.515, 13.231], [2.395, 1.121, 6.064], [9.473, 9.961, 9.325], [3.833, 4.211, 10.417], [0.201, 0.15, 7.149], [9.241, 6.435, 7.397], [7.943, 5.784, 8.089], [0.31, 2.156, 10.583], [3.154, 8.936, 8.997], [10.444, 8.606, 11.387], [3.192, 2.825, 9.814], [5.884, 4.93, 5.496], [5.7, 4.228, 22.487], [5.702, 7.728, 22.481], [8.227, 0.734, 22.681], [0.115, 7.622, 20.325], [8.224, 7.733, 22.678], [4.443, 0.728, 24.065], [2.923, 9.614, 19.185], [9.693, 4.23, 24.076], [2.973, 7.725, 22.672], [3.961, 1.001, 19.374], [4.379, 9.466, 20.678], [0.453, 0.741, 22.483], [9.576, 5.821, 20.326], [1.603, 5.966, 20.835], [4.445, 4.226, 24.07], [5.672, 0.592, 20.405], [2.888, 6.025, 19.08], [5.733, 2.48, 24.444], [9.186, 7.649, 18.759], [0.449, 4.228, 22.493], [9.693, 7.731, 24.065], [8.447, 5.735, 18.439], [8.169, 2.381, 18.902], [3.294, 2.474, 24.499], [9.537, 2.457, 20.573], [4.189, 3.642, 19.436], [0.485, 9.483, 24.427], [1.594, 9.47, 20.766], [1.862, 9.479, 22.96], [0.451, 7.727, 22.483], [2.977, 0.731, 22.674], [3.294, 9.476, 24.485], [9.576, 3.961, 18.551], [0.142, 0.688, 20.343], [5.785, 4.406, 20.389], [6.436, 8.229, 18.628], [8.544, 5.986, 24.498], [9.697, 0.732, 24.068], [5.704, 0.738, 22.485], [1.857, 2.478, 22.973], [6.262, 8.794, 13.092], [5.733, 9.479, 24.432], [4.388, 6.002, 20.428], [7.109, 5.981, 22.97], [5.371, 9.87, 14.354], [8.225, 4.231, 22.69], [6.873, 6.112, 20.798], [3.295, 5.981, 24.496], [5.512, 7.789, 20.406], [7.112, 9.483, 22.968], [6.855, 0.693, 18.822], [1.463, 7.555, 18.757], [8.187, 9.495, 18.829], [6.64, 2.465, 20.793], [4.442, 7.726, 24.06], [1.857, 5.975, 22.972], [8.546, 9.482, 24.496], [0.232, 4.167, 20.316], [0.484, 5.983, 24.444], [7.109, 2.482, 22.975], [1.693, 4.296, 18.801], [6.551, 0.767, 15.02], [6.917, 9.453, 20.838], [1.666, 2.491, 20.745], [7.053, 4.193, 18.861], [2.946, 9.699, 17.18], [9.392, 0.72, 18.719], [6.831, 6.21, 17.11], [8.545, 2.481, 24.504], [5.733, 5.98, 24.437], [0.485, 2.478, 24.447], [2.974, 4.227, 22.687], [1.507, 0.795, 18.807], [4.046, 7.868, 18.817], [2.764, 2.524, 18.966], [5.151, 8.415, 15.763], [8.742, 0.473, 15.499], [9.611, 5.864, 16.792], [2.801, 2.437, 17.125], [9.592, 9.427, 20.459], [0.239, 7.718, 16.559], [1.683, 0.661, 16.406], [6.867, 3.172, 15.313], [8.165, 2.321, 16.842], [1.723, 7.379, 12.849], [4.014, 5.912, 17.342], [5.325, 7.282, 17.233], [8.52, 9.355, 16.875], [6.479, 7.228, 11.63], [0.257, 4.075, 16.243], [0.088, 5.228, 13.072]]}, "structure_after_r2SCAN": {"cell_angstrom": [10.5, 10.5, 30.0], "elements": "Si Si O O O O O Si O O Si O O O Si O O O Si O O Si Si O O O O Si O O O O Si O Si O Si O Si O O O O O Si O Si Si Si O O Si Si O O O O O O Si O O O O O Si O Si Si O Si O O O O Hf O Hf Hf Hf O O O O O O Hf Hf Hf O O O Hf Hf Hf O O O O O Hf O O O O Hf Hf O O Hf O Hf O O O Hf Hf O O O Hf Hf O O Hf O Hf Hf O Hf O Hf O O O O O O O O O O O O O O Ta O Pb O O O Pb Pb Pb O O O Ta O Pb Pb O", "tags": "0001110101000000110010010001101100011110110111111000000001011011000101102221221221121121121221121121222211112222121212121211112221221111111122221111111111111111111", "positions_angstrom": [[7.484, 8.54, 6.46], [7.099, 0.85, 6.449], [1.597, 6.34, 6.118], [6.258, 1.364, 12.135], [4.975, 6.002, 12.006], [8.55, 0.127, 11.64], [4.735, 9.194, 9.127], [1.38, 7.819, 11.289], [6.748, 2.186, 5.582], [0.563, 0.666, 11.073], [2.865, 2.581, 6.585], [6.34, 3.605, 7.693], [8.898, 7.745, 6.507], [1.711, 3.65, 6.149], [1.023, 4.974, 6.76], [5.766, 0.5, 7.349], [2.651, 4.844, 12.385], [8.329, 4.674, 12.14], [5.43, 6.338, 6.224], [4.28, 2.982, 5.945], [7.934, 2.524, 10.525], [6.027, 9.98, 8.599], [9.657, 0.68, 8.279], [10.218, 2.99, 11.808], [5.428, 6.012, 7.839], [2.886, 7.628, 8.075], [1.308, 4.886, 8.362], [4.162, 4.662, 11.805], [1.124, 6.374, 10.601], [9.919, 5.189, 6.568], [6.703, 0.272, 9.804], [9.347, 3.515, 14.282], [6.574, 5.019, 8.476], [10.076, 2.051, 9.073], [5.82, 3.424, 6.152], [1.748, 2.923, 10.32], [7.357, 1.082, 11.026], [4.696, 3.33, 12.609], [1.791, 5.856, 13.298], [6.456, 7.503, 5.794], [3.976, 1.641, 10.73], [9.579, 4.716, 9.87], [7.07, 8.876, 8.008], [2.115, 5.812, 14.861], [8.215, 4.13, 10.62], [6.827, 4.761, 10.034], [9.705, 4.135, 12.872], [4.677, 1.755, 12.251], [9.895, 10.06, 10.904], [3.097, 2.569, 8.185], [2.08, 8.963, 5.989], [1.762, 10.338, 6.819], [2.645, 7.499, 6.47], [8.332, 1.097, 7.469], [2.472, 10.2, 8.263], [7.482, 9.965, 5.649], [10.321, 6.966, 8.519], [2.475, 8.667, 10.444], [4.007, 6.961, 5.781], [0.338, 5.676, 9.409], [4.145, 0.783, 13.426], [2.395, 1.121, 6.064], [9.498, 9.964, 9.331], [4.004, 4.19, 10.214], [0.201, 0.15, 7.149], [9.241, 6.435, 7.397], [7.943, 5.784, 8.089], [0.366, 2.196, 10.549], [3.154, 8.936, 8.997], [10.468, 8.65, 11.43], [3.26, 2.808, 9.795], [5.884, 4.93, 5.496], [6.635, 4.041, 21.762], [6.638, 7.542, 21.756], [9.163, 0.548, 21.956], [1.123, 7.522, 19.626], [9.16, 7.546, 21.953], [5.379, 0.541, 23.34], [3.834, 9.424, 18.301], [10.628, 4.044, 23.351], [3.909, 7.538, 21.946], [4.868, 0.818, 18.561], [5.246, 9.26, 19.843], [1.388, 0.554, 21.758], [10.521, 5.734, 19.688], [2.551, 5.808, 20.094], [5.38, 4.039, 23.345], [6.504, 0.397, 19.683], [3.772, 5.858, 18.315], [6.669, 2.293, 23.719], [10.236, 7.575, 18.091], [1.384, 4.042, 21.768], [10.629, 7.545, 23.34], [9.235, 5.679, 17.913], [9.027, 2.207, 18.329], [4.229, 2.287, 23.774], [10.484, 2.284, 19.924], [5.039, 3.438, 18.738], [1.42, 9.296, 23.702], [2.578, 9.316, 20.005], [2.797, 9.292, 22.235], [1.387, 7.54, 21.758], [3.913, 0.545, 21.949], [4.23, 9.289, 23.76], [10.349, 3.854, 17.975], [1.102, 0.522, 19.62], [6.616, 4.211, 19.688], [7.566, 7.581, 17.98], [9.479, 5.8, 23.773], [10.632, 0.546, 23.343], [6.64, 0.552, 21.76], [2.793, 2.292, 22.248], [5.743, 8.922, 12.772], [6.668, 9.293, 23.707], [5.275, 5.841, 19.665], [8.045, 5.794, 22.245], [5.457, 9.834, 14.423], [9.16, 4.045, 21.965], [7.784, 5.875, 20.107], [4.23, 5.794, 23.771], [6.424, 7.572, 19.676], [8.047, 9.296, 22.243], [7.716, 0.441, 18.171], [2.505, 7.524, 18.035], [9.098, 9.34, 18.228], [7.524, 2.274, 20.072], [5.378, 7.539, 23.335], [2.792, 5.789, 22.247], [9.482, 9.295, 23.771], [1.117, 4.034, 19.628], [1.419, 5.796, 23.719], [8.045, 2.296, 22.25], [2.542, 4.138, 18.07], [6.894, 0.488, 14.896], [7.786, 9.23, 20.088], [2.587, 2.299, 19.988], [7.848, 4.032, 18.165], [4.061, 9.807, 16.126], [10.266, 0.546, 18.079], [7.782, 5.758, 16.229], [9.481, 2.294, 23.779], [6.668, 5.793, 23.712], [1.421, 2.291, 23.722], [3.909, 4.041, 21.962], [2.423, 0.556, 18.009], [5.055, 7.708, 17.967], [3.635, 2.318, 18.197], [6.078, 8.024, 15.172], [9.086, 0.414, 14.922], [10.396, 5.782, 16.303], [3.622, 2.328, 16.362], [10.536, 9.285, 19.852], [0.864, 7.701, 15.914], [2.499, 0.703, 15.384], [7.27, 3.296, 15.308], [8.803, 2.136, 16.371], [1.878, 7.425, 12.777], [4.98, 5.548, 16.678], [6.323, 6.878, 16.54], [9.24, 9.184, 16.261], [6.513, 7.416, 11.622], [0.921, 3.943, 15.754], [0.232, 5.361, 13.058]]}, "run_times": ["melt and quench of 2 cells with the learned potential PET-MAD, 64 runs (163 atoms): 2,686 to 6,185 s each on 4 vCPUs (AMD EPYC).", "r²SCAN relaxation, 128 runs (163 atoms): 104 to 767 s each on 16 vCPUs (AMD EPYC, Intel Xeon).", "HSE06 single point, 4 runs (163 atoms): 394 to 766 s each on 16 vCPUs (AMD EPYC, Intel Xeon)."]}